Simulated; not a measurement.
{"formula": "RbIn5S8", "space_group": "C2/m", "property": "phonon spectrum", "method": {"name": "harmonic phonons by finite displacements in r²SCAN", "program": "Our DFT code for the forces and phonopy 4.13 for the interpolation, with our own scripts for the force constants and sums", "known_error": "In our tests of r²SCAN, 11 of 136 crystals with a measured structure had an imaginary mode, and in 7 crystals whose lowest mode was at 20i to 73i cm⁻¹, VASP's lay within 9 cm⁻¹ of it."}, "notes": ["The force constants are from frozen waves at 6 distinct wavevectors, on a superlattice that is at least 7 Å across.", "The LO–TO splitting is from Born charges and ε∞ found by perturbation theory in our DFT code with r²SCAN.", "The optical frequencies at Γ are without the shift of the longitudinal modes.", "The zone's boundary is listed only where a wave doubles the cell.", "The dispersion's lines are in the reciprocal axes of the conventional cell, and run from Γ up to the wave that doubles the primitive cell. A point with * is interpolated, which is least sure for the lowest branches, and can make a real mode imaginary. At ζ = 0 the longitudinal modes have their shift for that direction. On a superlattice under 10 Å across, a low mode with * can be off by half or more, as one was in our test of HfVGe.", "A negative frequency is an imaginary one.", "Wavevectors q are in the reciprocal axes of the conventional cell.", "The remaining notes are on the crystal's structure and ground state.", "The gap in r²SCAN is typically 20 to 30% too narrow, by our tests."], "caution": "Some of these results are doubtful; see the notes after them.", "values": {"has_imaginary_modes": true, "most_imaginary_frequency_cm-1": -20, "most_imaginary_at": "q = (1/2, 1/2, 0)", "highest_frequency_cm-1": 359, "optical_frequencies_at_gamma_cm-1": [23, 28, 42, 42, 50, 56, 72, 73, 77, 78, 88, 101, 118, 130, 136, 138, 157, 179, 190, 193, 199, 201, 219, 222, 225, 228, 234, 253, 256, 259, 264, 274, 288, 289, 291, 294, 312, 346, 351], "highest_longitudinal_frequency_at_gamma_cm-1": 359, "frequencies_at_zone_boundary_cm-1": {"q = (1/2, 1/2, 0)": [-20, 42, 47, 60, 63, 64, 71, 76, 80, 88, 96, 101, 106, 109, 122, 132, 134, 150, 153, 160, 181, 204, 207, 223, 224, 233, 235, 241, 247, 254, 260, 264, 267, 281, 282, 285, 287, 289, 313, 317, 336, 336], "q = (1/2, 1/2, 1/2)": [-17, 41, 46, 58, 63, 64, 71, 73, 84, 89, 89, 97, 102, 114, 127, 136, 136, 136, 144, 158, 183, 205, 211, 222, 225, 234, 237, 247, 252, 254, 258, 262, 268, 278, 278, 283, 287, 291, 313, 316, 336, 336], "q = (1, 0, 0)": [17, 22, 24, 31, 35, 50, 53, 56, 60, 76, 78, 79, 80, 84, 92, 112, 115, 141, 144, 158, 182, 191, 194, 205, 207, 219, 219, 230, 236, 243, 258, 262, 264, 272, 275, 287, 296, 299, 299, 310, 351, 354], "q = (0, 0, 1/2)": [21, 25, 26, 29, 32, 36, 48, 51, 58, 68, 68, 80, 85, 89, 96, 111, 118, 131, 148, 182, 183, 187, 191, 210, 212, 215, 217, 230, 237, 239, 248, 258, 264, 271, 279, 284, 292, 294, 307, 309, 351, 352], "q = (1, 0, 1/2)": [23, 24, 29, 37, 40, 42, 48, 58, 71, 71, 72, 78, 78, 96, 98, 107, 107, 125, 152, 178, 184, 184, 198, 200, 216, 225, 225, 226, 230, 232, 256, 258, 261, 264, 287, 288, 291, 296, 305, 309, 349, 354]}, "dispersion_cm-1": {"(ζ, 0, 0)": {"ζ = 0": [0, 0, 0, 28, 30, 42, 42, 50, 56, 72, 73, 77, 78, 90, 102, 118, 130, 138, 141, 157, 179, 190, 193, 199, 201, 221, 225, 228, 234, 253, 256, 259, 264, 270, 283, 288, 291, 294, 305, 312, 351, 353], "ζ = 1/2*": [10, 17, 26, 28, 36, 41, 46, 56, 57, 67, 76, 78, 78, 88, 100, 117, 121, 139, 143, 158, 181, 192, 193, 201, 204, 220, 222, 230, 235, 249, 258, 259, 264, 272, 279, 287, 293, 295, 304, 311, 351, 354], "ζ = 1": [17, 22, 24, 31, 35, 50, 53, 56, 60, 76, 78, 79, 80, 84, 92, 112, 115, 141, 144, 158, 182, 191, 194, 205, 207, 219, 219, 230, 236, 243, 258, 262, 264, 272, 275, 287, 296, 299, 299, 310, 351, 354]}, "(0, ζ, 0)": {"ζ = 0": [0, 0, 0, 23, 34, 42, 42, 50, 56, 72, 73, 77, 81, 88, 101, 130, 136, 138, 139, 157, 179, 190, 199, 201, 213, 219, 222, 228, 234, 253, 254, 256, 259, 274, 288, 289, 291, 294, 306, 312, 346, 351], "ζ = 1/2*": [-20, 42, 47, 60, 62, 64, 71, 77, 80, 88, 96, 100, 108, 108, 122, 130, 136, 151, 152, 160, 187, 191, 215, 222, 230, 231, 233, 242, 245, 254, 259, 265, 268, 279, 283, 285, 287, 289, 313, 317, 336, 336], "ζ = 1": [17, 22, 24, 31, 35, 50, 53, 56, 60, 76, 78, 79, 80, 84, 92, 112, 115, 141, 144, 158, 182, 191, 194, 205, 207, 219, 219, 230, 236, 243, 258, 262, 264, 272, 275, 287, 296, 299, 299, 310, 351, 354]}, "(0, 0, ζ)": {"ζ = 0": [0, 0, 0, 24, 28, 42, 42, 51, 56, 73, 73, 77, 78, 90, 103, 118, 130, 138, 151, 173, 179, 190, 193, 199, 201, 221, 225, 228, 234, 246, 256, 259, 264, 266, 274, 288, 291, 294, 303, 312, 351, 352], "ζ = 1/4*": [16, 17, 25, 28, 30, 40, 40, 51, 57, 67, 72, 79, 80, 89, 103, 114, 127, 131, 150, 178, 181, 189, 192, 203, 206, 219, 222, 229, 235, 246, 248, 259, 264, 270, 276, 285, 292, 294, 304, 311, 351, 352], "ζ = 1/2": [21, 25, 26, 29, 32, 36, 48, 51, 58, 68, 68, 80, 85, 89, 96, 111, 118, 131, 148, 182, 183, 187, 191, 210, 212, 215, 217, 230, 237, 239, 248, 258, 264, 271, 279, 284, 292, 294, 307, 309, 351, 352]}}, "density_of_states": {"bin_width_cm-1": 20, "percent_of_modes": [1, 4, 7, 10, 7, 5, 6, 4, 1, 5, 5, 9, 8, 6, 9, 5, 2, 3], "percent_imaginary": 1.1}, "mean_frequency_cm-1": null, "zero_point_energy_meV_per_atom": null, "vibrational_entropy_J_per_K_mol_atoms": null, "isochoric_heat_capacity_J_per_K_mol_atoms": null}, "structure": {"cell": {"a": 19.122, "b": 3.883, "c": 9.346, "beta": 103.11}, "sites": [["Rb", "2a", 0, 0, 0], ["In", "2d", 0, 0.5, 0.5], ["In", "4i", 0.1484, 0, 0.4224], ["In", "4i", 0.2111, 0, 0.8389], ["S", "4i", 0.0837, 0, 0.6313], ["S", "4i", 0.2634, 0, 0.3469], ["S", "4i", 0.3345, 0, 0.0209], ["S", "4i", 0.4264, 0, 0.705]], "relaxed_in": "r²SCAN", "starting_structure": "a calculated one from the Materials Project"}, "ground_state": {"method": "r²SCAN", "program": "our DFT code", "energy_above_hull_meV_per_atom": 0, "magnetic_order": "none"}, "notes_on_the_results": {"notes": ["There are imaginary modes at 2 of the 6 wavevectors that were calculated. The lowest calculated mode is 20i cm⁻¹ at q = (1/2, 1/2, 0). It has 95% of its kinetic energy on Rb, and moves the atoms mostly along a. Rb moves furthest. So the crystal would probably distort at 0 K, unless zero-point motion prevents it. Heat can make such a structure stable, which harmonic phonons can't show.", "The sums over the modes don't count as values, since they need every mode to be real. With every imaginary mode, which is 1.1% of all, taken as a real one of the same size, the sums over the zone give a mean frequency of 177 cm⁻¹, a zero-point energy of 32.8 meV per atom, and at 298 K an entropy of 35.5 and a heat capacity of 23.1 J/(K·mol of atoms). The lowest gap in the spectrum runs from 317 to 335 cm⁻¹."]}, "run_times": {"this_property": ["Our DFT code, r²SCAN single point (14 atoms, 80 k-points): 20 s on 4 vCPUs (AMD EPYC).", "Our DFT code, r²SCAN single point, 121 runs: from 10 s (14 atoms, 80 k-points) to 29 s (28 atoms, 40 k-points) on 16 vCPUs (AMD EPYC), summing to 36 min.", "Our DFT code, r²SCAN DFPT permittivity and Born charges with their ground state (14 atoms, 60 k-points, further k-points of its own for the field's response): 47 s on 16 vCPUs (AMD EPYC).", "phonopy, phonon spectrum and thermal properties from given force constants (14 atoms): 4 s on 4 vCPUs (AMD EPYC).", "phonopy, phonon density of states from given force constants (14 atoms): 2 s on 4 vCPUs (AMD EPYC).", "phonopy, phonon dispersion from given force constants (14 atoms): 2 s on 4 vCPUs (AMD EPYC).", "Together these used 9.9 vCPU-hours."]}}